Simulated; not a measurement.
{"reaction": "[Ni(H₂O)₆]²⁺ + C₂H₂O₂S²⁻ ⇌ [Ni(C₂H₂O₂S)(H₂O)₄] + 2 H₂O", "what": "Binding of C₂H₂O₂S²⁻, to give Ni(II) with 1 × thioglycolate, at a net charge of 0", "ligand": {"name": "thioglycolate", "as_a_neutral_molecule": "C₂H₄O₂S", "SMILES_without_its_movable_protons,_and_with_its_donors_numbered": "[S-:1]CC([O-:2])=[O:3]"}, "about": "An equilibrium in water at 25 °C and infinite dilution, of the sort that decides what wet etches, cleans and polishes dissolve and keep in solution. A complex here has one central atom, and is given in its lowest form found, with whatever number of bound waters that has. Ions and ligands are crossed to fill series, so many of these species would really precipitate, polymerise or react further, or form too slowly to be seen, and none of that is considered.", "series": ["Binding of C₂H₂O₂S²⁻, to give M(II) with 1 × thioglycolate, at a net charge of 0", "Binding of L, with a charge of −2, to give Ni(II) with 1 × L, at a net charge of 0", "Binding of C₂H₂O₂S²⁻, to give Ni(II) with n × thioglycolate, at a net charge of +2 − 2n"], "method": {"solvent": "There are two models of the water, both inside a continuum. The fuller one gives each solute 12 explicit outer waters, beyond any that are bound to its centre. The other has no outer waters. The continuum has no hydrogen bonds, and hydrates small or highly charged ions too weakly, so without outer waters a reaction that neutralises charge is often too favourable by many powers of ten.", "structures": "The learned potential OrbMol-v2, with a cheap continuum and corrections from DFT, searched the number of bound waters, the donors, the protons' places, the shape and the conformation. The lowest forms were then relaxed in B3LYP-D4 by PySCF, in C-PCM water with SMD's radii, with def2-SVP on H to F, def2-TZVP on heavier atoms (less the main groups' f functions), and diffuse functions on N, chalcogens and halogens. They were ranked by their free energy in ωB97M-V, the main method, less 8 kJ/mol for each bound water, which is our estimate of its gain from outer waters. The lowest was given outer waters, as were any close second and any likely form with one or two more bound waters, which may last only among outer ones. The lowest of those was then taken, by that method and the potential's vibrations, or by DFT's own where those were in doubt. It's used in every method. The model with no outer waters uses the form from which that cluster was begun, which needn't be its own lowest. Except under its clusters, a species is described below as it is with no outer waters.", "outer_waters": "The learned potential searched about 250 arrangements of the outer waters on that form, and B3LYP-D4 relaxed the whole of the likeliest cluster in which the solute keeps its protons and ligands. Its vibrations are from one-sided differences of DFT's forces, less the potential's estimate of their anharmonic error. A solute X has the chemical potential of X(H₂O)₁₂, less that of (H₂O)₁₂ at a twelfth of the liquid's concentration. One minimum so stands for the liquid's many arrangements. Bound waters may come off as it relaxes, which leaves more than 12 outer ones, and those further ones are subtracted at water's own chemical potential. The solute's conformation isn't searched again among the waters, so it may keep an inner hydrogen bond that they would really open. A free ligand, or an ion with only water's ligands, usually has the mean of two or three independent searches. Any CCSD(T) value with outer waters is ωB97M-V's, plus what CCSD(T) changes in the reaction without them, in which each proton is for this counted as H₃O⁺ less H₂O. There is none if a species has another form among the waters.", "free_energies": "All methods share the terms for nuclear motion: a rigid rotor with B3LYP-D4's unscaled harmonic vibrations, from differences of its forces, with Grimme's free-rotor entropy for modes under about 100 cm⁻¹. Small imaginary wavenumbers, which waters' nearly free turns often give, count as real. The terms include the spin's multiplicity and the symmetry number, which for a complex and its clusters is that of its donors on the nearest ideal polyhedron, halved if it's chiral and its ligand isn't. A linear complex has the whole molecule's, if that is larger. Other forms, conformers and orbital degeneracy aren't counted. Solutes are at 1 mol/L, and water is the pure liquid.", "energies": "Final energies are single points by PySCF, in the def2-TZVPD basis with density fitting, in SMD's continuum of water at 25 °C, with SMD18's radii for Br and I and at least 2 Å for each metal. Elements past Kr have def2's scalar-relativistic core potentials, and there is no other relativity, no spin–orbit coupling and no counterpoise correction. The second continuum is C-PCM, with 1.2 times the van der Waals radii (1.32 Å for H, and at least 2.4 Å for metals) and no surface tensions. The values in a vacuum are on the same structures. There most ions with two or more negative charges don't bind their last electrons, which only the basis holds in. Open shells are unrestricted. Several fillings of the centre's open shell were tried where its levels lie close.", "water": "With outer waters, a water molecule's chemical potential is the step from (H₂O)₁₂ to (H₂O)₁₃, by the means of about 16 searches of each. Without them, it's that of one molecule in the continuum, at 55.34 mol/L.", "properties": "Charges, spins and Wiberg's bond orders are of ωB97M-V's orbitals in SMD, in intrinsic atomic orbitals that are built on the free atoms' Hartree–Fock orbitals. The frontier levels are that calculation's too, where the lowest empty one is often a diffuse state, and the dipole is about the centre of mass.", "tests": "Of 464 species that were searched again with twice the starts, 13 came out over 14 kJ/mol lower with outer waters, which is 2.5 powers of ten in a constant, and 13 as much higher. The largest fall was 25 kJ/mol. Of 925 searches of outer waters on ions that had several, 1 ended over 25 kJ/mol above their middle one, or the lower of two. Such a stray is left out, but wouldn't be noticed in a complex with a ligand, which nearly always has only one. In 189 reactions with no outer waters, ωB97M-V/def2-QZVPPD was 2.9 kJ/mol from the main method on average (4.2% of their free energies' mean size). In 189 reactions with no outer waters, ωB97M-V by Psi4 was 0.9 kJ/mol from the main method on average (1.3% of their free energies' mean size).", "runs": "The runs below include those on rival forms, whose warnings needn't apply to the forms that are used."}, "results": [{"model": "with 12 outer waters", "equation": "[Ni(H₂O)₆]²⁺ + C₂H₂O₂S²⁻ ⇌ [Ni(C₂H₂O₂S)(H₂O)₄] + 2 H₂O", "known_error": "Against 553 binding constants that were measured, or follow from measured constants, ωB97M-V's values with 12 outer waters were 2.5 powers of ten off on average (50% of their mean size), with a mean error of +1.8. The other methods' average misses were: PBE0-D3(BJ) 3.3, r²SCAN-D4 2.9, CCSD(T) 2.5 (on 131). Between like-charged cases that differ only in the ion or the ligand, the 2741 changes were off by 67% of their measured mean size, and 92% of the 1754 of a power of ten or more had the right sign. Within one oxidation state, the 2708 changes were off by 67% of their measured mean size, and 92% of the 1736 of a power of ten or more had the right sign. The check of ωB97M-V, whose marks were 2 powers of ten, 50% and 85%, was missed. For the 172 with a ligand that we class, like this one, as binding by two donors, the mean error was +2.3, with a standard deviation of 1.8. For the 77 with this case's charges, the mean error was +2.1, with a standard deviation of 2.1. For the 43 with this ion, the mean error was +3.4, with a standard deviation of 2.5. For the 3 with this ligand, the mean error was +0.9.", "scatter": "Independent searches of one solute's outer waters scatter by about 6 kJ/mol, which here is a standard deviation of about 1.3 in the value.", "log₁₀ K of binding": {"ωB97M-V": 7.2, "PBE0-D3(BJ)": 9.1, "r²SCAN-D4": 8.5}, "agreement": "The 3 methods agree in sign, and span 1.9, or 26% of ωB97M-V's value. They share the structures and the model of the water, whose errors aren't in that spread."}, {"model": "with no outer waters", "equation": "[Ni(H₂O)₆]²⁺ + C₂H₂O₂S²⁻ ⇌ [Ni(C₂H₂O₂S)(H₂O)₄] + 2 H₂O", "known_error": "Against 553 binding constants that were measured, or follow from measured constants, ωB97M-V's values with no outer waters were 9.3 powers of ten off on average (185% of their mean size), with a mean error of +9.3. The other methods' average misses were: PBE0-D3(BJ) 10.0, r²SCAN-D4 10.1, LC-ωPBE-D3(BJ) 10.4, CCSD(T) 9.1 (on 188). Between like-charged cases that differ only in the ion or the ligand, the 2741 changes were off by 121% of their measured mean size, and 93% of the 1754 of a power of ten or more had the right sign. Within one oxidation state, the 2708 changes were off by 120% of their measured mean size, and 93% of the 1736 of a power of ten or more had the right sign. The check of ωB97M-V, whose marks were 2 powers of ten, 50% and 85%, was missed. For the 172 with a ligand that we class, like this one, as binding by two donors, the mean error was +9.8, with a standard deviation of 4.6. For the 77 with this case's charges, the mean error was +10.2, with a standard deviation of 3.4. For the 43 with this ion, the mean error was +9.3, with a standard deviation of 5.4. For the 3 with this ligand, the mean error was +14.3.", "log₁₀ K of binding": {"ωB97M-V": 22.6, "PBE0-D3(BJ)": 24.4, "r²SCAN-D4": 24.7, "LC-ωPBE-D3(BJ)": 25.6}, "agreement": "The 4 methods agree in sign, and span 3.0, or 13% of ωB97M-V's value. They share the structures and the model of the water, whose errors aren't in that spread.", "in_another_continuum": {"ωB97M-V in C-PCM": 25.1}}], "free_energy's_parts_kJ_per_mol": {"ωB97M-V energy in a vacuum": -1606.0, "ωB97M-V SMD solvation": 1496.9, "B3LYP-D4 nuclear motion, with spin and symmetry": -19.9, "total with no outer waters": -129.0, "ωB97M-V change to the model with outer waters": 87.7, "total with 12 outer waters": -41.3}, "species": [{"species": "[Ni(H₂O)₆]²⁺", "spin": "triplet", "spins_tried": ["triplet"], "ωB97M-V_⟨S²⟩": 2.003, "coordination_number": 6, "shape": "octahedral", "bonds_to_the_centre": [{"donor": "H₂O", "B3LYP-D4_lengths_Å": [2.083, 2.084, 2.085, 2.086, 2.086, 2.088], "ωB97M-V_bond_orders": [0.17, 0.17, 0.17, 0.17, 0.17, 0.16]}], "ωB97M-V_charges_e": {"Ni": 1.42, "H₂O, on average": 0.1}, "ωB97M-V_spin_on_the_centre": 1.78, "most_positive_proton": {"on": "O", "ωB97M-V_charge_e": 0.436, "B3LYP-D4_bond_length_Å": 0.972}, "ωB97M-V_levels_eV": {"highest filled": -11.33, "lowest empty": 0.349}, "ωB97M-V_dipole_D": 3.65, "ωB97M-V_SMD_solvation_energy_kJ_per_mol": -916.6, "B3LYP-D4_zero_point_energy_kJ_per_mol": 390.5, "B3LYP-D4_symmetric_stretch_of_the_bonds_to_the_centre_cm⁻¹": 361, "symmetry_number": 24, "searched": {"relaxations by the learned potential": 264, "constitutions ranked by DFT": 7, "forms that DFT began to relax": 5}, "its_clusters_with_outer_waters": [{"hydrogen_bonds_given_to_the_outer_waters": 12, "hydrogen_bonds_taken_from_them": 6, "ωB97M-V_charge_on_them_e": 0.51, "B3LYP-D4_bonds_to_the_centre_Å": {"H₂O": [2.1, 2.103, 2.104, 2.112, 2.113, 2.114]}, "ωB97M-V_chemical_potential_less_that_with_no_outer_waters_kJ_per_mol": -19.2}, {"hydrogen_bonds_given_to_the_outer_waters": 12, "hydrogen_bonds_taken_from_them": 5, "ωB97M-V_charge_on_them_e": 0.55, "B3LYP-D4_bonds_to_the_centre_Å": {"H₂O": [2.098, 2.099, 2.101, 2.102, 2.119, 2.124]}, "ωB97M-V_chemical_potential_less_that_with_no_outer_waters_kJ_per_mol": -19.9}, {"hydrogen_bonds_given_to_the_outer_waters": 12, "hydrogen_bonds_taken_from_them": 5, "ωB97M-V_charge_on_them_e": 0.56, "B3LYP-D4_bonds_to_the_centre_Å": {"H₂O": [2.079, 2.094, 2.108, 2.108, 2.121, 2.14]}, "ωB97M-V_chemical_potential_less_that_with_no_outer_waters_kJ_per_mol": -19.3}]}, {"species": "C₂H₂O₂S²⁻", "spin": "singlet", "ωB97M-V_most_negative_donor's_charge_e": -0.82, "ωB97M-V_levels_eV": {"highest filled": -6.967, "lowest empty": 1.146}, "ωB97M-V_dipole_D": 4.04, "ωB97M-V_SMD_solvation_energy_kJ_per_mol": -879.8, "B3LYP-D4_zero_point_energy_kJ_per_mol": 104.7, "symmetry_number": 1, "searched": {"relaxations by the learned potential": 132, "constitutions ranked by DFT": 1, "forms that DFT began to relax": 2}, "its_clusters_with_outer_waters": [{"hydrogen_bonds_given_to_the_outer_waters": 0, "hydrogen_bonds_taken_from_them": 9, "ωB97M-V_charge_on_them_e": -0.71, "ωB97M-V_chemical_potential_less_that_with_no_outer_waters_kJ_per_mol": -62.3}, {"hydrogen_bonds_given_to_the_outer_waters": 0, "hydrogen_bonds_taken_from_them": 9, "ωB97M-V_charge_on_them_e": -0.73, "ωB97M-V_chemical_potential_less_that_with_no_outer_waters_kJ_per_mol": -64.8}, {"hydrogen_bonds_given_to_the_outer_waters": 0, "hydrogen_bonds_taken_from_them": 8, "ωB97M-V_charge_on_them_e": -0.7, "ωB97M-V_chemical_potential_less_that_with_no_outer_waters_kJ_per_mol": -62.7}]}, {"species": "[Ni(C₂H₂O₂S)(H₂O)₄]", "spin": "triplet", "spins_tried": ["triplet"], "ωB97M-V_⟨S²⟩": 2.004, "coordination_number": 6, "shape": "octahedral", "opposite_each_other": ["H₂O and H₂O", "H₂O and carboxyl O of C₂H₂O₂S", "H₂O and thiol S of C₂H₂O₂S"], "bonds_to_the_centre": [{"donor": "carboxyl O of C₂H₂O₂S", "B3LYP-D4_lengths_Å": [2.026], "ωB97M-V_bond_orders": [0.2]}, {"donor": "thiol S of C₂H₂O₂S", "B3LYP-D4_lengths_Å": [2.356], "ωB97M-V_bond_orders": [0.37]}, {"donor": "H₂O", "B3LYP-D4_lengths_Å": [2.138, 2.144, 2.145, 2.155], "ωB97M-V_bond_orders": [0.14, 0.14, 0.13, 0.14]}], "ωB97M-V_charges_e": {"Ni": 1.3, "C₂H₂O₂S": -1.59, "H₂O, on average": 0.07}, "ωB97M-V_spin_on_the_centre": 1.73, "most_positive_proton": {"on": "O", "ωB97M-V_charge_e": 0.43, "B3LYP-D4_bond_length_Å": 0.971}, "ωB97M-V_levels_eV": {"highest filled": -7.854, "lowest empty": 0.527}, "ωB97M-V_dipole_D": 20.33, "ωB97M-V_SMD_solvation_energy_kJ_per_mol": -237.9, "B3LYP-D4_zero_point_energy_kJ_per_mol": 367.3, "symmetry_number": 1, "searched": {"relaxations by the learned potential": 176, "constitutions ranked by DFT": 32, "forms that DFT began to relax": 9}, "other_forms": [{"form": "[Ni(C₂H₂O₂S)(H₂O)₃]", "spin": "triplet", "shape": "trigonal bipyramidal", "donors": {"thiol S of C₂H₂O₂S": 1, "carboxyl O of C₂H₂O₂S": 1, "H₂O": 3}, "free_energy_above_it_with_no_outer_waters_kJ_per_mol": {"ωB97M-V": 4.2, "PBE0-D3(BJ)": 0.0, "r²SCAN-D4": 0.8, "LC-ωPBE-D3(BJ)": 0.9}}], "B3LYP-D4_harmonic_wavenumbers_cm⁻¹": "36 54 55 74 90 108 111 124 139 143 152 161 182 204 216 231 260 287 302 312 345 436 444 454 480 508 533 551 556 563 591 701 780 895 935 1165 1233 1383 1408 1566 1570 1578 1581 1585 3042 3100 3686 3722 3752 3756 3798 3808 3825 3831", "B3LYP-D4_atoms_Å": "Ni 0.000 0.000 0.000; S 1.040 -1.167 -1.763; C -0.138 -0.586 -3.042; C -1.413 0.088 -2.533; O -1.489 0.434 -1.303; O -2.331 0.303 -3.356; H 0.353 0.152 -3.698; H -0.441 -1.423 -3.690; O -1.037 -1.786 0.614; O 1.454 -0.384 1.520; O -1.045 1.105 1.512; O 1.033 1.818 -0.471; H -0.780 -2.119 1.490; H -0.655 -2.420 -0.021; H 2.351 -0.120 1.257; H 1.525 -1.329 1.731; H -0.990 0.703 2.394; H -1.996 1.171 1.324; H 1.494 2.228 0.280; H 1.737 1.533 -1.079", "its_clusters_with_outer_waters": [{"hydrogen_bonds_given_to_the_outer_waters": 8, "hydrogen_bonds_taken_from_them": 7, "ωB97M-V_charge_on_them_e": -0.06, "B3LYP-D4_bonds_to_the_centre_Å": {"carboxyl O of C₂H₂O₂S": [2.058], "thiol S of C₂H₂O₂S": [2.396], "H₂O": [2.125, 2.139, 2.141, 2.183]}, "ωB97M-V_chemical_potential_less_that_with_no_outer_waters_kJ_per_mol": -13.1}], "the_first_cluster's_B3LYP-D4_atoms_Å": "Ni 0.000 0.000 0.000; S 1.018 -1.103 -1.868; C -0.100 -0.328 -3.084; C -1.457 0.087 -2.529; O -1.604 0.219 -1.271; O -2.381 0.318 -3.349; H 0.360 0.591 -3.484; H -0.266 -0.999 -3.938; O -0.792 -1.740 0.929; O 1.681 -0.294 1.290; O -1.029 1.137 1.554; O 0.824 1.885 -0.595; H -0.083 -2.417 1.029; H -1.578 -2.161 0.502; H 2.468 0.055 0.829; H 1.830 -1.262 1.364; H -1.197 0.567 2.339; H -1.927 1.373 1.226; H 0.775 2.534 0.146; H 1.782 1.734 -0.741; O -5.593 2.321 -1.057; H -5.479 1.586 -1.719; H -6.452 2.156 -0.639; O -5.058 0.338 -2.816; H -4.082 0.392 -2.967; H -5.184 -0.560 -2.430; O 3.340 0.749 -0.847; H 4.163 0.980 -1.303; H 2.856 0.122 -1.439; O -5.243 -2.243 -1.803; H -4.516 -2.397 -1.153; H -6.057 -2.428 -1.310; O -4.149 -0.888 1.909; H -3.430 -0.890 2.574; H -3.969 -0.081 1.363; O 1.132 -4.194 -1.208; H 0.980 -3.293 -1.590; H 1.868 -4.561 -1.722; O -1.690 -0.845 3.328; H -1.290 -1.365 2.591; H -1.269 -1.150 4.146; O 1.547 -3.106 1.255; H 1.539 -3.629 0.413; H 1.669 -3.746 1.972; O -3.232 -2.644 0.081; H -3.359 -3.553 0.393; H -3.623 -2.064 0.794; O -2.082 -0.015 -6.049; H -2.177 0.103 -5.072; H -2.960 0.179 -6.407; O 0.420 3.446 1.654; H -0.136 2.655 1.850; H 1.162 3.395 2.276; O -3.481 1.254 0.345; H -4.240 1.733 -0.065; H -2.961 0.875 -0.406"}], "run_times": ["a search by a learned potential (OrbMol-v2, with a cheap continuum), with single points by B3LYP-D4 in C-PCM water in PySCF, 3 runs (3 to 19 atoms): 18 to 114 s each on 8 vCPUs (AMD EPYC, Intel Xeon).", "relaxation of the likeliest forms by B3LYP-D4 in C-PCM water, in PySCF (19 atoms): 481 s on 8 vCPUs (AMD EPYC).", "a search by a learned potential (OrbMol-v2, with a cheap continuum), with single points and forces by B3LYP-D4 in C-PCM water in PySCF, 2 runs (19 to 23 atoms): 189 to 1,337 s each on 8 vCPUs (AMD EPYC).", "relaxation of the likeliest forms by B3LYP-D4 in C-PCM water, in PySCF, 2 runs (3 to 7 atoms): 17 to 64 s each on 4 vCPUs (AMD EPYC).", "vibrations by B3LYP-D4 in C-PCM water, in PySCF, 2 runs (3 to 7 atoms): 5 to 63 s each on 4 vCPUs (AMD EPYC).", "def2-TZVPD single points in PySCF, in four functionals in SMD water, and in ωB97M-V also in C-PCM and a vacuum, 11 runs (3 to 23 atoms): 11 to 1,443 s each on 4 vCPUs (AMD EPYC).", "vibrations by B3LYP-D4 in C-PCM water, in PySCF, 3 runs (17 to 20 atoms): 258 to 486 s each on 16 vCPUs (AMD EPYC, Intel Xeon).", "a search of outer waters by a learned potential (OrbMol-v2, with a cheap continuum), 7 runs (43 to 56 atoms): 372 to 1,250 s each on 32 vCPUs (AMD EPYC, Intel Xeon).", "relaxation with outer waters by B3LYP-D4 in C-PCM water, in PySCF, 6 runs (43 to 55 atoms): 437 to 1,260 s each on 16 vCPUs (AMD EPYC, Intel Xeon).", "vibrations with outer waters by B3LYP-D4 in C-PCM water, in PySCF, 16 runs (43 to 56 atoms): 1,373 to 2,385 s each on 32 vCPUs (AMD EPYC, Intel Xeon).", "def2-TZVPD single points in PySCF, in three functionals in SMD water, 6 runs (43 to 55 atoms): 531 to 1,486 s each on 16 vCPUs (AMD EPYC, Intel Xeon).", "relaxation of the likeliest forms by B3LYP-D4 in C-PCM water, in PySCF (23 atoms): 1,166 s on 16 vCPUs (Intel Xeon).", "relaxation with outer waters by B3LYP-D4 in C-PCM water, in PySCF (56 atoms): 1,208 s on 32 vCPUs (Intel Xeon).", "def2-TZVPD single points in PySCF, in three functionals in SMD water (56 atoms): 1,406 s on 32 vCPUs (AMD EPYC)."]}